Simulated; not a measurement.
{"formula": "TlCuNpTe3", "space_group": "Cmcm", "property": "magnetic ordering temperature, exchange couplings and magnons", "method": {"name": "r²SCAN linear response, with a classical Monte Carlo", "program": "The DFT code and UppASD 6.0.2", "known_error": "Our tests had too few crystals with such spins to give its error."}, "notes": ["These values belong to the calculated collinear order, which may well not be the real one, and another order would have others.", "The spins are turned slightly, with all the electrons free to relax, and the energy is mapped on E = −Σ J e·e over pairs of unit vectors, so a positive J favours parallel spins.", "The response is on a k-mesh of 40 points, with 252 empty bands and a smearing of 0.05 eV.", "The Curie–Weiss temperature is much rougher than an ordering temperature, and can have the wrong sign where couplings compete.", "With the same couplings, quantum spins S would have mean-field and Curie–Weiss temperatures (S + 1)/S times as large as these classical ones.", "The remaining notes are on the crystal's structure and ground state.", "A partly filled 5f shell has several states in r²SCAN, and a calculation can end in one that is up to 0.1 eV per atom above the lowest, with another gap and another ranking of the magnetic orders.", "The ground state's moments on neptunium are the spins alone, without the orbital moments that spin–orbit coupling brings. The real moments on neptunium, and their order, may be quite different, or they may vanish.", "With moments on an open 5f shell, the gap in r²SCAN+rVV10 was typically one to two thirds of HSE06's in our tests, both without spin–orbit coupling, which may narrow them.", "r²SCAN+rVV10 can choose the wrong magnetic order, or give one to a crystal that really has none."], "caution": "Some of these results are doubtful; see the notes after them.", "values": {"neel_temperature_K": null}, "structure": {"cell": {"a": 4.29, "b": 15.106, "c": 11.3}, "sites": [["Tl", "4c", 0, 0.2486, 0.25], ["Cu", "4c", 0, 0.5332, 0.25], ["Np", "4a", 0, 0, 0], ["Te", "4c", 0, 0.9298, 0.25], ["Te", "8f", 0, 0.3643, 0.564]], "relaxed_in": "r²SCAN+rVV10", "starting_structure": "a calculated one from the Open Quantum Materials Database"}, "ground_state": {"method": "r²SCAN+rVV10", "program": "dft", "energy_above_hull_meV_per_atom": 7, "magnetic_order": "antiferromagnetic"}, "notes_on_the_results": {"notes": ["Because of the f moments of Np, none of the figures below is given as a value.", "In this calculation it is an insulator. Its spins are Np 3.13 μB, with what they induce around them. Spin–orbit coupling is left out, and the functional describes the f moments of Np badly, so what follows may be far from the truth.", "The chief couplings in meV, each with the first atom's number of such neighbours and how their spins lie: Np–Np −4.32 (2 at 4.29 Å, opposed), −0.58 (2 at 5.65 Å, opposed), +0.59 (4 at 7.09 Å, parallel), −0.34 (4 at 7.85 Å, half opposed), −1.34 (2 at 8.58 Å, parallel), −0.34 (4 at 10.27 Å, opposed). They are chosen by strength, number and nearness, and the strongest left out is Np–Np −0.39 (2 at 11.30 Å, parallel).", "All of one atom's couplings add up to: Np +10.3 meV. In such a sum each counts as positive where it favours this order. The model fades them out between 7 and 14 Å, and each sum is of the faded ones, though the chief couplings are given whole. In the model, parallel spins lie 11 meV per spin above this order, with the structure held.", "Cooled in UppASD, the model ends in a spiral or canted state, 0.09 meV per spin below this order. That gain is 1.8% of the cooled state's energy. In that state the Np–Np pairs at 7.85 Å that are parallel in this order have a mean cosine of −0.14, and the Np–Np pairs at 7.85 Å that are opposed in this order have a mean cosine of −0.12.", "In a classical Monte Carlo (UppASD) the cooled state orders at 18 K, against 41 K in mean field. That state isn't the collinear order that was calculated. The Curie–Weiss temperature is −47 K for these classical spins.", "In our tests this response put near neighbours' couplings up to about 4 meV too far in favour of the order that it started from. With couplings as weak as these, that can decide whether the order is stable, and raise its temperature and its magnons' energies and speeds.", "The remaining notes are on the crystal's structure and ground state.", "The ground state's band edges weren't searched for again with spin–orbit coupling, so its gap with that may be too wide."]}, "run_times": {"this_property": ["r²SCAN single point (24 atoms, 20 k-points, spin-polarised, light settings): 1.8 min on 16 vCPUs (Intel Xeon).", "r²SCAN single point with exchange couplings (24 atoms, 40 k-points, spin-polarised): 20 min on 32 vCPUs (Intel Xeon).", "UppASD, classical Heisenberg Monte Carlo temperature scan with the model's ground state (4 spins and 116 couplings per cell, supercells of some thousands of spins): 34 s on 16 vCPUs (AMD EPYC).", "Together these used 11 vCPU-hours."]}}